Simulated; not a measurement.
{"formula": "FePt", "space_group": "P4/mmm", "property": "a calculation that gave no result", "of": "relaxed structure and ground state", "method": {"name": "r²SCAN-L", "program": "VASP 6.6.1", "in_general": "The crystal is relaxed with density functional theory in VASP, a plane-wave PAW code, using r²SCAN-L, a meta-GGA functional that takes the density's Laplacian in place of the orbitals' kinetic energy, with spin. DFT starts from a learned potential's guess (PET-MAD or PET-OMat) where that lies near the starting structure, and from the starting structure too where the guess goes far. A few collinear magnetic orders are tried wherever a moment survives, and the relaxation keeps the starting symmetry unless such an order lowers it. All this is at 0 K, for perfectly ordered crystals, without zero-point energy, spin–orbit coupling, a Hubbard U or long-range dispersion forces. VASP gives the energies, forces and stresses, and our own optimiser moves the atoms and the cell, with the stress corrected for the finite cutoff. With moments it converges badly in VASP at these settings. In our tests on 16 small magnets a tenth of its runs failed, and only four crystals had a result after four or more hours on 16 CPUs. Four elements that it doesn't take here converged in it to energies that seem too low by over 0.1 eV per atom, and a compound could do the same."}, "notes": ["Its times may leave out other runs that it had begun."], "structure": {"relaxed_in": null, "starting_structure": "a measured one from the Crystallography Open Database", "before_relaxation": {"space_group": "P4/mmm", "cell": {"a": 2.722, "c": 3.7}, "sites": [["Fe", "1a", 0, 0, 0], ["Pt", "1d", 0.5, 0.5, 0.5]]}}, "notes_on_the_results": {"notes": ["The electrons settled in another state when the bands were calculated."]}, "run_times": {"this_calculation": ["VASP, r²SCAN-L single point, 14 runs (light settings): from 79 s (2 atoms, 1,372 k-points) to 4.8 min (4 atoms, 686 k-points, spin-polarised) on 4 vCPUs (AMD EPYC), summing to 46 min.", "VASP, r²SCAN-L single point, 4 runs (spin-polarised): from 7.5 min (8 atoms, 360 k-points, light settings) to 1.8 h (8 atoms, 968 k-points) on 16 vCPUs (Intel Xeon), summing to 2.3 h.", "The learned potential PET-OMat, finite-difference Hessian to precondition DFT's relaxation, 7 runs: from 8 s to 14 s (both of those: 2 atoms) on 4 vCPUs (AMD EPYC), summing to 74 s.", "VASP, r²SCAN-L relaxation, 5 runs (spin-polarised): from 13 min (4 atoms, 324 k-points, 4 steps) to 71 min (8 atoms, 162 k-points, 3 steps) on 16 vCPUs, summing to 3.4 h.", "VASP, r²SCAN-L relaxation, with its SCF unconverged, 2 runs (4 atoms, 320 k-points, spin-polarised): 24 to 38 min each on 16 vCPUs (AMD EPYC).", "VASP, r²SCAN-L relaxation, with its SCF unconverged, 2 runs (8 atoms, 968 k-points, spin-polarised): 66 to 74 min each on 32 vCPUs (AMD EPYC).", "VASP, check of an input that wasn't run, unfinished: 2 s on 16 vCPUs (AMD EPYC).", "VASP, check of an input that wasn't run, unfinished: 1 s on 32 vCPUs (AMD EPYC).", "VASP, r²SCAN-L single point with band energies, 3 runs (2 atoms, 3,872 k-points, bands at 343 k-points, spin-polarised): 4.2 to 4.9 min each on 16 vCPUs, summing to 14 min.", "Together these used 188 vCPU-hours."]}}